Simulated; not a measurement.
{"material": "Ni3P", "space_group": "I-4 (82)", "method": "Plane-wave PAW DFT in our DFT code, on a perfect, fully ordered crystal, which may really be disordered, or stable only at another pressure or temperature. The main method, r²SCAN, relaxed it at 0 K within its space group, and searched its primitive cell for a lower electronic or magnetic state. Its Fermi surface is in r²SCAN, PBEsol, LAK (the meta-GGA of Lebeda, Aschebrock and Kümmel) and HSE06, all from that structure and any moments, with no further search. Spin–orbit coupling is left out unless it's named. The interpolated bands were cut into sheets at a row of energies, for a thermal mean at 295 K, and Chambers's formula was summed over the electrons' semiclassical orbits on them, without magnetic breakdown. Except in any section on phonons, the scattering isn't calculated. Every state is assumed to have either the same mean free path λ or the same relaxation time, whose size then cancels from the weak-field Hall coefficient.", "definitions": "The Hall tensor R is that of E = (R B) × J, and is negative for electrons. Its mean is a third of its trace. The Hall density is 1/|eR|, from that mean, and counts the carriers only for a single round pocket. ρλ is the resistivity times an equal path, and its mean is that of the mean conductivity. The Hall mobility is the size of the mean R over the mean resistivity, so in an anisotropic metal it mixes directions. It's left out where the anisotropy is extreme, or puts it above the mobility for every choice of axes. The ballistic conductance is per area of the named plane. x lies along a, y in the plane of a and b, and z at right angles to both.", "tests": "Our tests, as shares of a Hall tensor's largest component (or of 0.5e-10 m³/C, if that is more), for assumed scattering: in the main method, finer meshes and sheets moved about 4,000 metals' tensors at 0 K by a median 0.3%, about one in 100 by over 10%, and the worst by 56%. Our own sum over the triangles stands in for the orbits where the usual sheets failed, where ρλ differs over tenfold between directions, or where the tensors at 0 and 295 K lie very far apart. In PBEsol, VASP with BoltzTraP2 repeated 131 cells of up to 8 atoms within a median 2.5% for equal paths and 5% for equal times, though a tenth were over about 20% off, and the worst 73%. The finer settings moved the mean transverse magnetoresistance at 100 T nm by a median 0.3% of itself and up to 20%, where it's over 0.001%. HSE06's k-mesh is twice as coarse as the others', and neither it nor the phonons' meshes were tested.", "lab_check": "Our Hall coefficients missed their lab check, which was fixed beforehand for equal paths. In 15 nonmagnetic compounds at room temperature, two of them silicides and none an aluminide, the main method's differed from the measured ones by a median 59%, with one sign wrong, and 5 of 14 elements' signs were wrong too. For equal times the compounds' differed by 57%, with no sign wrong. With the phonons' own scattering they differed by 39%, with no sign wrong, in the 14 that gave a value. Most of the measurements are of films or were read off figures, and three doubtful ones were left out. Other studies of three of our worst misses, which we looked for only afterwards, differ from those used by up to tenfold and lie nearer to ours, so these figures may overstate our errors up to twofold.", "series": ["The Ni–P system: Hall coefficients"], "doubts": ["Some of these results are doubtful; see the notes after them."], "with_the_phonons'_scattering": "Its phonons weren't calculated, so its stability is unchecked too.", "Hall_coefficient_at_295_K_for_assumed_scattering_1e-10_m3_C": {"r²SCAN": {"equal_mean_free_paths": {"field along a": -0.817, "field along c": 5.36, "mean": 1.24}, "equal_relaxation_times": {"field along a": -0.397, "field along c": 7.6, "mean": 2.27}}, "PBEsol": {"equal_mean_free_paths": {"field along a": -0.997, "field along c": 5.93, "mean": 1.31}, "equal_relaxation_times": {"field along a": -0.46, "field along c": 7.52, "mean": 2.2}}, "LAK": {"equal_mean_free_paths": {"field along a": -0.672, "field along c": 4.6, "mean": 1.09}, "equal_relaxation_times": {"field along a": -0.394, "field along c": 7.51, "mean": 2.24}}, "HSE06": {"equal_mean_free_paths": {"field along a": 0.085, "field along c": 0.562, "mean": 0.244}, "equal_relaxation_times": {"field along a": 0.386, "field along c": 1.4, "mean": 0.723}}}, "its_mean_for_equal_paths": {"sign": "All 4 methods with a value have it positive, though they share that assumption.", "range_across_methods_1e-10_m3_C": 1.07, "as_percent_of_their_mean_size": 110.0}, "from_that_mean": {"r²SCAN": {"sign": "as of holes", "Hall_density_1e22_per_cm3": 5.02, "Hall_density_per_atom": 0.534, "Hall_mobility_for_each_nm_of_path_cm2_V_s": 0.747}, "PBEsol": {"sign": "as of holes", "Hall_density_1e22_per_cm3": 4.76, "Hall_density_per_atom": 0.506, "Hall_mobility_for_each_nm_of_path_cm2_V_s": 0.774}, "LAK": {"sign": "as of holes", "Hall_density_1e22_per_cm3": 5.75, "Hall_density_per_atom": 0.611, "Hall_mobility_for_each_nm_of_path_cm2_V_s": 0.663}, "HSE06": {"sign": "as of holes", "Hall_density_1e22_per_cm3": 25.6, "Hall_density_per_atom": 2.72, "Hall_mobility_for_each_nm_of_path_cm2_V_s": 0.149}}, "by_band_in_r²SCAN_for_equal_paths": {"about": "The bands near the Fermi level, upwards in energy, but for those with next to no part. Two that a screw axis sticks together on a face of the zone count as one.", "bands": [{"percent_of_the_conductivity": 3.6, "part_of_the_mean_Hall_coefficient_1e-10_m3_C": 1.61}, {"percent_of_the_conductivity": 18.0, "part_of_the_mean_Hall_coefficient_1e-10_m3_C": 2.18}, {"percent_of_the_conductivity": 23.1, "part_of_the_mean_Hall_coefficient_1e-10_m3_C": -0.003}, {"percent_of_the_conductivity": 32.1, "part_of_the_mean_Hall_coefficient_1e-10_m3_C": -0.241}, {"percent_of_the_conductivity": 23.3, "part_of_the_mean_Hall_coefficient_1e-10_m3_C": -2.3}, {"percent_of_the_conductivity": 0.0, "part_of_the_mean_Hall_coefficient_1e-10_m3_C": -0.006}]}, "magnetoresistance": {"about": "The rise of the resistivity in a field, in % and to no finer than 0.001, for equal paths. It depends only on the field times the path. A mean is over fields and currents along x, y and z. These values have no lab check.", "transverse_mean": {"r²SCAN": {"100 T nm": 2.3, "1000 T nm": 60.0}, "PBEsol": {"100 T nm": 2.2, "1000 T nm": 58.0}, "LAK": {"100 T nm": 2.3, "1000 T nm": 62.0}, "HSE06": {"100 T nm": 2.7, "1000 T nm": 73.0}}, "longitudinal_mean": {"r²SCAN": {"100 T nm": 0.96, "1000 T nm": 23.0}, "PBEsol": {"100 T nm": 0.94, "1000 T nm": 23.0}, "LAK": {"100 T nm": 0.98, "1000 T nm": 24.0}, "HSE06": {"100 T nm": 0.94, "1000 T nm": 22.0}}, "in_r²SCAN_at_100_T_nm": {"field along x": {"current along x": 1.3, "current along y": 3.5, "current along z": 0.59}, "field along y": {"current along x": 3.5, "current along y": 1.3, "current along z": 0.58}, "field along z": {"current along x": 2.7, "current along y": 2.7, "current along z": 0.34}}}, "Fermi_surface": {"r²SCAN": {"rho_lambda_1e-16_ohm_m2": {"along a": 24.3, "along c": 10.2, "mean": 16.7}, "mean_speed_1e5_m_s": 2.48, "ballistic_conductance_1e15_S_m2": {"(001)": 0.601, "(100)": 0.346, "(110)": 0.343, "(101)": 0.57, "(111)": 0.543}}, "PBEsol": {"rho_lambda_1e-16_ohm_m2": {"along a": 25.2, "along c": 10.2, "mean": 16.9}, "mean_speed_1e5_m_s": 2.39, "ballistic_conductance_1e15_S_m2": {"(001)": 0.596, "(100)": 0.337, "(110)": 0.333, "(101)": 0.566, "(111)": 0.537}}, "LAK": {"rho_lambda_1e-16_ohm_m2": {"along a": 23.7, "along c": 10.1, "mean": 16.4}, "mean_speed_1e5_m_s": 2.44, "ballistic_conductance_1e15_S_m2": {"(001)": 0.609, "(100)": 0.354, "(110)": 0.351, "(101)": 0.576, "(111)": 0.55}}, "HSE06": {"rho_lambda_1e-16_ohm_m2": {"along a": 22.1, "along c": 10.7, "mean": 16.3}, "mean_speed_1e5_m_s": 3.6, "ballistic_conductance_1e15_S_m2": {"(001)": 0.585, "(100)": 0.361, "(110)": 0.37, "(101)": 0.558, "(111)": 0.538}}}, "at_0_K": {"Hall_coefficient_1e-10_m3_C": {"r²SCAN": {"equal_mean_free_paths": {"field along a": -1.09, "field along c": 4.76, "mean": 0.859}, "equal_relaxation_times": {"field along a": -0.595, "field along c": 8.34, "mean": 2.38}}}, "largest_change_of_a_component_with_finer_meshes_and_sheets_in_r²SCAN": {"equal_mean_free_paths": {"1e-10_m3_C": 0.015, "percent_of_the_largest_component": 0.3}, "equal_relaxation_times": {"1e-10_m3_C": 0.032, "percent_of_the_largest_component": 0.4}}}, "copper_calculated_likewise": {"Hall_coefficient_at_295_K_1e-10_m3_C": {"with_the_phonons'_scattering": {"r²SCAN": -0.399, "PBEsol": -0.389, "RPBE": -0.477}, "equal_mean_free_paths": {"r²SCAN": -0.357, "PBEsol": -0.358, "LAK": -0.35, "HSE06": -0.375}, "equal_relaxation_times": {"r²SCAN": -0.452, "PBEsol": -0.453, "LAK": -0.444, "HSE06": -0.472}}, "transverse_magnetoresistance_at_100_T_nm_percent": {"r²SCAN": 0.027, "PBEsol": 0.027, "LAK": 0.027, "HSE06": 0.028}}, "structure_in_r²SCAN": {"conventional_cell": {"lengths_A": [8.8681, 8.8681, 4.3262], "angles_deg": [90.0, 90.0, 90.0]}, "primitive_vectors_A": [[-4.434, 4.434, 2.1631], [4.434, -4.434, 2.1631], [4.434, 4.434, -2.1631]], "fractional_sites": [["Ni", 0.3609, 0.2591, 0.1671], ["Ni", 0.092, 0.1938, 0.8329], ["Ni", 0.7409, 0.908, 0.1018], ["Ni", 0.8062, 0.6391, 0.8982], ["Ni", 0.62, 0.085, 0.6885], ["Ni", 0.3965, 0.9315, 0.3115], ["Ni", 0.915, 0.6035, 0.535], ["Ni", 0.0685, 0.38, 0.465], ["Ni", 0.2159, 0.663, 0.8882], ["Ni", 0.7749, 0.3277, 0.1118], ["Ni", 0.337, 0.2251, 0.5529], ["Ni", 0.6723, 0.7841, 0.4471], ["P", 0.9457, 0.7794, 0.2636], ["P", 0.5158, 0.6821, 0.7364], ["P", 0.2206, 0.4842, 0.1663], ["P", 0.3179, 0.0543, 0.8337]]}, "notes_on_the_results": {"doubts": ["In HSE06 the program warned of a possible lower state, with a gap or unpaired spins, though true metals can get that warning too. None was searched for.", "In r²SCAN its bands' parts of the mean Hall coefficient for equal paths nearly cancel, so unequal scattering could change even its sign.", "In r²SCAN its ρλ differs 2.4-fold between directions, so a polycrystal's Hall coefficient can lie far from this mean."]}, "run_times": ["relaxation of the crystal in our DFT code, with no result as it ran out of memory: 136 s on 32 vCPUs (AMD EPYC 9755).", "relaxation of the crystal in our DFT code, with no result as it ran out of memory: 201 s on one H100.", "relaxation of the crystal in our DFT code, with no result as it ran out of memory: 560 s on 60 vCPUs (Intel Xeon).", "r²SCAN relaxation of the crystal, with a search for lower electronic states, in our DFT code (16 atoms): 173 s on 32 vCPUs (AMD EPYC).", "r²SCAN Fermi sheets at 295 K, with their orbits in a magnetic field, in our DFT code (16 atoms): 353 s on 16 vCPUs (Intel Xeon).", "r²SCAN Fermi sheets at 0 K, with their orbits in a magnetic field, in our DFT code, 2 runs (16 atoms): 188 to 516 s each on 16 vCPUs (Intel Xeon).", "PBEsol Fermi sheets at 295 K, with their orbits in a magnetic field, in our DFT code (16 atoms): 363 s on 16 vCPUs (Intel Xeon).", "LAK Fermi sheets at 295 K, with their orbits in a magnetic field, in our DFT code (16 atoms): 380 s on 16 vCPUs (Intel Xeon).", "HSE06 Fermi sheets at 295 K, with their orbits in a magnetic field, in our DFT code (16 atoms): 2,861 s on 16 vCPUs (Intel Xeon)."]}